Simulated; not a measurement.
{"formula": "Ag3PO4", "space_group": "R3c", "property": "dielectric response", "method": {"name": "r²SCAN perturbation theory, at 0 K", "program": "dft", "known_error": "In our tests against measurements, in r²SCAN, electronic permittivities under 5, in transition metals' compounds, were typically 10% off (4 crystals), and static ones under 20 were 4% off (85, mostly measured at room temperature)."}, "notes": ["In our tests on crystals that have gaps under 1.5 eV and no Pb or Bi, the electronic permittivity was up to 40% off.", "The indices and the reflectance, at normal incidence, hold well below the gap and above the vibrations, and the polarisability is by Clausius and Mossotti's relation. A single permittivity is a mean over directions, and the single index and the reflectance follow from the mean electronic permittivity. The principal indices are listed lowest first, and the birefringence is their spread.", "Tensors have x along a and y in the plane of a and b, and a Born tensor is that of the atom at its site's listed position, with a row for each direction of the field. An element's sites are numbered in the structure's order.", "The listed frequencies are harmonic, at Γ and transverse, with each degenerate set given once. Stability away from Γ wasn't calculated.", "The static permittivity is for a cell that keeps its shape, so it leaves out any part from a piezoelectric strain.", "The remaining notes are on the crystal's structure and ground state.", "r²SCAN puts Cu's and Ag's filled d levels too high, so such a compound's gap is typically 0.8 to 1.5 eV too narrow, and can close."], "caution": "Some of these results are doubtful; see the notes after them.", "values": {"static_permittivity": 15.6, "electronic_permittivity": 4.18, "ionic_permittivity": 11.5, "refractive_index": 2.05, "principal_refractive_indices": [2.042, 2.042, 2.051], "birefringence": 0.009, "reflectance_below_the_gap": 0.118, "electronic_polarisability_Å3_per_formula_unit": 13.4, "static_permittivity_tensor": [[13.8, 0, 0], [0, 13.8, 0], [0, 0, 19.2]], "electronic_permittivity_tensor": [[4.17, 0, 0], [0, 4.17, 0], [0, 0, 4.21]], "born_charges_e": [{"site": "Ag", "mean": 1.32, "tensor": [[1.14, -0.12, -0.23], [-0.19, 1.51, -0.19], [-0.17, -0.29, 1.32]]}, {"site": "P", "mean": 3.48, "tensor": [[3.46, -0.23, 0], [0.23, 3.46, 0], [0, 0, 3.52]]}, {"site": "O1", "mean": -1.85, "tensor": [[-1.46, 0.04, 0], [-0.04, -1.46, 0], [0, 0, -2.62]]}, {"site": "O2", "mean": -1.87, "tensor": [[-1.51, 0.17, 0.14], [0.05, -2.47, -0.38], [0.06, -0.38, -1.62]]}], "infrared_active_frequencies_cm-1": [28, 32, 51, 67, 75, 78, 84, 113, 118, 187, 239, 250, 256, 402, 449, 515, 551, 553, 883, 932, 975, 1001], "permittivity_that_each_adds": [3.68, 2.32, 0.15, 0.79, 0.02, 0.1, 0.67, 1.57, 0.0, 0.69, 0.43, 0.18, 0.07, 0.0, 0.0, 0.1, 0.21, 0.0, 0.08, 0.09, 0.3, 0.0], "other_optical_frequencies_cm-1": [39, 85, 94, 191, 296, 519, 888, 948], "highest_polar_longitudinal_frequency_cm-1": 1030}, "measured": ["Measured on Ag3PO4 (P-43n): refractive index 1.975 (powder, at 589 nm, grain immersion in index oils)."], "structure": {"cell": {"a": 8.51, "c": 10.457}, "sites": [["Ag", "18b", 0.0337, 0.2652, 0], ["P", "6a", 0, 0, 0.2318], ["O", "6a", 0, 0, 0.0815], ["O", "18b", 0.087, 0.1984, 0.2785]], "relaxed_in": "r²SCAN", "starting_structure": "a calculated one from the Alexandria database"}, "ground_state": {"method": "r²SCAN", "program": "dft", "energy_above_hull_meV_per_atom": 10, "magnetic_order": "none"}, "notes_on_the_results": {"notes": ["The least direct gap is only 1.07 eV in r²SCAN, whose gaps are usually too narrow, so the electronic permittivity and the figures that grow with it may be too large. In our tests r²SCAN's ε∞ was 7% above measurement in GaAs, but 29% in Cu₂O, whose band edge has d states.", "Of the 11.5 that the ions add to the mean permittivity, 3.68 comes from the vibration at 28 cm⁻¹ (kinetic energy 91% Ag), 2.32 from that at 32 cm⁻¹ (91% Ag) and 1.57 from that at 113 cm⁻¹ (68% O and 24% Ag). The polar vibrations' mean frequency, weighted by what each adds and taken over inverse squares, is 40 cm⁻¹.", "The lowest optical vibration's kinetic energy is 91% Ag, and the highest one's 56% O and 44% P.", "The remaining notes are on the crystal's structure and ground state.", "The crystal lies 10 meV per atom above another structure of this formula, one built by analogy with a form of Ag₃VO₄, in space group C2/c."]}, "run_times": {"this_property": ["r²SCAN DFPT Γ-point phonons, permittivity and Born charges with their ground state (16 atoms, 108 k-points, further k-points of its own for the field's response): 1.9 min on 16 vCPUs (AMD EPYC)."]}}